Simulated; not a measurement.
{"formula": "RuGa3", "space_group": "P4_2/mnm", "property": "large polarons", "method": {"name": "r²SCAN, by Fröhlich's model and Feynman's solution of it, from the band masses, the Born charges and the vibrations at Γ", "program": "dft", "known_error": "In our tests on six simple semiconductors and halides, the electrons' coupling lay within 20% of the value that follows from measurements in five (listed by Devreese, arXiv:cond-mat/0004497) and was half of it in CuCl (whose measured phonon we took from memory), and holes, edges of d or f bands and compounds of Pb, Bi or Po weren't tested."}, "notes": ["Masses are in electron masses, at the polar phonons' energy from each band edge, and α is the Fröhlich coupling. The model leaves out short-range forces, which can trap a carrier whatever its α.", "Here k is in the reciprocal vectors of the cell that is given.", "The remaining notes are on the crystal's structure and ground state.", "In an intermetallic compound, boride, carbide or silicide of a transition metal, the gap in r²SCAN can be too wide as well as too narrow."], "caution": "Some of these results are doubtful; see the notes after them.", "structure": {"cell": {"a": 6.461, "c": 6.727}, "sites": [["Ru", "4f", 0.1598, 0.1598, 0], ["Ga", "4c", 0, 0.5, 0], ["Ga", "8j", 0.3455, 0.3455, 0.2655]], "relaxed_in": "r²SCAN", "starting_structure": "a measured one from the Crystallography Open Database"}, "values": {"electron_frohlich_coupling": 0.514, "electron_polaron_binding_meV": 14, "electron_polaron_mass_m_e": 0.78, "hole_frohlich_coupling": 0.34, "hole_polaron_binding_meV": 9.5, "hole_polaron_mass_m_e": 0.31, "mean_longitudinal_polar_phonon_meV": 28}, "ground_state": {"method": "r²SCAN", "program": "dft", "energy_above_hull_meV_per_atom": 0, "magnetic_order": "none"}, "notes_on_the_results": {"notes": ["ε∞ is 17.83 and ε₀ is 34.2, and 1/ε∞ − 1/ε₀, as a mean over directions, is 0.0267. The longitudinal polar modes that screen most lie between 12 and 43 meV. One mean stands for them only roughly.", "Electrons, at a point near k = (0.01, 0.01, 0.38): the conductivity mass is 0.72, and α uses ⟨√m⟩² = 0.72. Summed over the polar modes, α is 0.51, and with a mean phonon of 28 meV the length √(ħ/2mω) is 13.8 Å. The polaron is bound by 14.4 meV, and its mass is 0.78. Another valley at M, 0.12 eV further from the gap, is left out.", "Holes, at a point near k = (0.43, 0.43, 0.5): the conductivity mass is 0.29, and α uses ⟨√m⟩² = 0.32. Summed over the polar modes, α is 0.34, and with a mean phonon of 28 meV the length √(ħ/2mω) is 20.8 Å. The polaron is bound by 9.5 meV, and its mass is 0.31. By direction and band, the masses run from about 0.21 to 0.83 or more, so one mass stands for them only roughly.", "With so narrow a calculated gap, ε∞ and a light band's mass can be far off, and the polarons' values with them."]}, "run_times": {"this_property": ["r²SCAN DFPT Γ-point phonons, permittivity and Born charges with their ground state (16 atoms, 5×5×5 k-mesh, further k-points of its own for the field's response): 2.9 min on 16 vCPUs (AMD EPYC).", "r²SCAN single point with band energies, 2 runs (16 atoms, 5×5×5 k-mesh): 15 s (bands at 92 k-points) and 20 s (bands at 190 k-points) on 16 vCPUs (AMD EPYC).", "r²SCAN single point with band energies, 5 runs (16 atoms, 5×5×5 k-mesh): from 12 s (bands at 1 k-point) to 17 s (bands at 12 k-points) on 4 vCPUs (AMD EPYC), summing to 71 s.", "Together these used 60 vCPU-minutes."]}}